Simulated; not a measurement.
{"formula": "Tl2Sn2S3", "space_group": "C2/c", "property": "large polarons", "method": {"name": "r²SCAN+rVV10, by Fröhlich's model and Feynman's solution of it, from the band masses, the Born charges and the vibrations at Γ, with the response to a field in r²SCAN", "program": "dft", "known_error": "In our tests on six simple semiconductors and halides, the electrons' coupling lay within 20% of the value that follows from measurements in five (listed by Devreese, arXiv:cond-mat/0004497) and was half of it in CuCl (whose measured phonon we took from memory), and holes, edges of d or f bands and compounds of Pb, Bi or Po weren't tested."}, "notes": ["Spin–orbit coupling is left out. Where an edge is made of the levels of Tl or Sn, other than s levels, it can change that carrier's mass severalfold, and the other values change with the mass.", "Masses are in electron masses, at the polar phonons' energy from each band edge, and α is the Fröhlich coupling. The model leaves out short-range forces, which can trap a carrier whatever its α.", "Here k is in the reciprocal vectors of the cell that is given.", "The remaining notes are on the crystal's structure and ground state.", "Without spin–orbit coupling, a narrow gap in r²SCAN+rVV10 of a compound of Sb, Te, Hg or Tl can be too wide as well as too narrow."], "caution": "Some of these results are doubtful; see the notes after them.", "values": {"electron_frohlich_coupling": 1.31, "electron_polaron_binding_meV": 25, "electron_polaron_mass_m_e": 0.42, "hole_frohlich_coupling": 2.24, "hole_polaron_binding_meV": 46, "hole_polaron_mass_m_e": 1.4, "mean_longitudinal_polar_phonon_meV": 19}, "structure": {"cell": {"a": 14.218, "b": 7.952, "c": 7.044, "beta": 106.02}, "sites": [["Tl", "8f", 0.1181, 0.1061, 0.015], ["Sn", "8f", 0.1202, 0.369, 0.4569], ["S", "4e", 0, 0.5877, 0.25], ["S", "8f", 0.2262, 0.4186, 0.1874]], "relaxed_in": "r²SCAN+rVV10", "starting_structure": "a calculated one from the Materials Project"}, "ground_state": {"method": "r²SCAN+rVV10", "program": "dft", "energy_above_hull_meV_per_atom": 0, "magnetic_order": "none"}, "notes_on_the_results": {"notes": ["ε∞ is 10.50 and ε₀ is 108, and 1/ε∞ − 1/ε₀, as a mean over directions, is 0.0780. The longitudinal polar modes that screen most lie between 9 and 36 meV. One mean stands for them only roughly.", "Electrons, at Γ: the conductivity mass is 0.31, and α uses ⟨√m⟩² = 0.36. Summed over the polar modes, α is 1.31, and with a mean phonon of 19 meV the length √(ħ/2mω) is 23.7 Å. The polaron is bound by 25.0 meV, and its mass is 0.42. With the band's anisotropy, the coupling adds to the polaron's mass, to first order, as α = 1.53 would in a round band. By direction and band, the masses run from about 0.19 to 1.1 or more, so one mass stands for them only roughly.", "Holes, at the zone-boundary point k = (1, 0, 0): the conductivity mass is 0.71, and α uses ⟨√m⟩² = 1.1. Summed over the polar modes, α is 2.24, and with a mean phonon of 20 meV the length √(ħ/2mω) is 13.4 Å. The polaron is bound by 46.0 meV, and its mass is 1.4. With the band's anisotropy, the coupling adds to the polaron's mass, to first order, as α = 3.30 would in a round band. By direction and band, the masses run from about 0.28 to 6.5 or more, so one mass stands for them only roughly.", "Each band within 0.12 eV of an edge is calculated out to 0.4 Å⁻¹ from it, and interpolated smoothly between the calculated directions. The conductivity mass is from the carriers' mean squared speed in those bands, by Boltzmann's weights. Their kT is set to two fifths of the phonons' energy, so that a parabolic band's current would be carried at that energy.", "For the coupling and the range of masses, a band is taken as a parabola in each direction, which understates α and the polaron's mass where it flattens further out. Where it doesn't reach the phonons' energy, the parabola is fitted where it comes nearest to that, and is rough. In the coupling, a split-off band counts by its Boltzmann factor at 300 K, or is left out if it's over 0.04 eV away and flat in some direction. A polaron's mass is the conductivity mass times the factor that Feynman's whole solution gives for the ellipsoid that best fits its band.", "With so narrow a calculated gap, ε∞ and a light band's mass can be far off, and the polarons' values with them."]}, "run_times": {"this_property": ["r²SCAN+rVV10 finite-difference Γ-point phonons with their ground state, 2 runs (14 atoms): 2.7 min (72 k-points) and 5.2 min (245 k-points) on 16 vCPUs (AMD EPYC).", "r²SCAN DFPT permittivity and Born charges with their ground state (14 atoms, 72 k-points, 252-point k-mesh for the density and further k-points of its own for the field's response): 2.4 min on 16 vCPUs (AMD EPYC).", "r²SCAN+rVV10 single point with band energies, 2 runs (14 atoms, 72 k-points, bands at 105 k-points): 16 s each on 16 vCPUs (AMD EPYC).", "Together these used 2.9 vCPU-hours."]}}